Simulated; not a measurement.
{"formula": "MgPdF4", "space_group": "Cmmm", "property": "Bader charges", "method": {"name": "r²SCAN, with Bader's analysis of the density", "program": "our DFT code", "known_error": "In our tests on over 100 crystals, our DFT code's and VASP's mean charges of an element differed by 0.01 e in the median, and by about 0.3 e at most, in perchlorates, where our DFT code's match a calculation with all the electrons."}, "notes": ["Sites are numbered by element in the order of the structure's list, and are given only where an element's atoms differ by 0.05 e or more.", "A Bader charge is not an oxidation state: in a salt it's usually smaller, and in an alloy it also counts how the atoms share the space.", "Our own script averages the atoms' charges, and gives any maximum of the density on a bond between two like atoms of a non-metal or metalloid to those atoms.", "The remaining notes are on the crystal's structure and ground state.", "r²SCAN can choose the wrong magnetic order, or give one to a crystal that really has none."], "caution": "The crystal's structure or ground state is in some doubt; see the notes after the results.", "structure": {"cell": {"a": 6.847, "b": 6.899, "c": 3.179}, "sites": [["Mg", "2a", 0, 0, 0], ["Pd", "2c", 0.5, 0, 0.5], ["F", "4h", 0.1827, 0, 0.5], ["F", "4i", 0, 0.2855, 0]], "relaxed_in": "r²SCAN", "starting_structure": "a calculated one from the Alexandria database"}, "values": {"mean_charges_e": {"Mg": 1.8, "Pd": 1.34, "F": -0.79}, "charges_of_unlike_sites_e": {"F1": -0.82, "F2": -0.75}, "mean_basin_volumes_Å3": {"Mg": 4.6, "Pd": 14.5, "F": 14.0}}, "ground_state": {"method": "r²SCAN", "program": "our DFT code", "energy_above_hull_meV_per_atom": 34, "magnetic_order": "antiferromagnetic"}, "notes_on_the_results": {"notes": ["The remaining notes are on the crystal's structure and ground state.", "Without a U, the gap in r²SCAN of a compound with moments on an open d shell can be several times too narrow."]}, "run_times": {"this_property": ["Our DFT code, r²SCAN single point with Bader charges (12 atoms, 256 k-points, spin-polarised): 12 s on 16 vCPUs (AMD EPYC)."]}}